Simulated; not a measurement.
{"formula": "BaPtCuAl5", "space_group": "Imm2", "property": "electric field gradients and quadrupole couplings", "method": {"name": "r²SCAN", "program": "dft", "known_error": "These runs use's own PAW data, which differ from the ground state's."}, "notes": ["The gradients are for atoms at rest. Vzz is the tensor's principal value of largest size. A coupling is the size of eQVzz/h, for the isotope's tabulated quadrupole moment Q (Stone, IAEA, INDC(NDS)-0833, 2021). A site's number counts its element's sites in the structure's order.", "Spin–orbit coupling is left out, which can move the gradients at and beside Pt. In our tests it moved some heavy elements' by next to nothing, and Bi's in Bi₂Se₃ by over half.", "We haven't compared a gradient at Pt with measurement, so the known error doesn't cover it."], "caution": "Some of these results are doubtful; see the notes after them.", "values": {"sites": {"Ba": {"Vzz_1e21_V_per_m2": 10.9, "asymmetry": 0.25, "isotope": "137Ba", "quadrupole_coupling_size_MHz": 62.0, "highest_NQR_line_MHz": 31.3}, "Pt": {"Vzz_1e21_V_per_m2": -3.34, "asymmetry": 0.57, "Vzz_axis": "along a"}, "Cu": {"Vzz_1e21_V_per_m2": null}, "Al1": {"Vzz_1e21_V_per_m2": -5.03, "asymmetry": 0.09, "isotope": "27Al", "quadrupole_coupling_size_MHz": 17.8, "highest_NQR_line_MHz": 5.33}, "Al2": {"Vzz_1e21_V_per_m2": -2.09, "asymmetry": 0.45, "isotope": "27Al", "quadrupole_coupling_size_MHz": 7.42, "highest_NQR_line_MHz": 2.14}, "Al3": {"Vzz_1e21_V_per_m2": 2.6, "asymmetry": 0.46, "isotope": "27Al", "quadrupole_coupling_size_MHz": 9.2, "highest_NQR_line_MHz": 2.66}}}, "structure": {"cell": {"a": 4.165, "b": 7.263, "c": 10.213}, "sites": [["Ba", "2a", 0, 0, 0], ["Pt", "2b", 0, 0.5, 0.2253], ["Cu", "2b", 0, 0.5, 0.7613], ["Al", "2b", 0, 0.5, 0.99], ["Al", "4d", 0, 0.1865, 0.338], ["Al", "4d", 0, 0.1877, 0.659]], "relaxed_in": "r²SCAN", "starting_structure": "a calculated one from the Open Quantum Materials Database"}, "ground_state": {"method": "r²SCAN", "program": "dft", "energy_above_hull_meV_per_atom": 2, "magnetic_order": "none"}, "notes_on_the_results": {"notes": ["In 10²¹ V/m², Vzz comes out as +0.16 (asymmetry 0.32) at Cu. That isn't given as a value, since it changes much with the k-points.", "At Pt, a coarser mesh of k-points changes the gradient by 15%.", "By Löwdin's projections in the DFT code, Pt's d orbitals hold 9.02 electrons, and dxy + dx²−y² − (dxz + dyz)/2 − dz² is −0.01, with z along the axis of Vzz. These counts move charge from anions to cations, so they compare only between sites with like neighbours, and to about 0.03 electron. A positive imbalance makes Vzz more positive, but uneven p orbitals, which aren't counted, often outweigh it.", "The gradient at Pt is what is left of large parts that cancel.", "At Ba, Al1, Al2 and Al3, a coarser mesh of k-points may change the gradient by up to a quarter, or by 0.04 × 10²¹ V/m² where it is small."]}, "run_times": {"this_property": ["r²SCAN single point with electric field gradients (8 atoms, 2,560 k-points): 88 s on 4 vCPUs (Intel Xeon).", "r²SCAN single point with electric field gradients on a coarser k-mesh as a check (8 atoms, 1,215 k-points): 50 s on 4 vCPUs (Intel Xeon).", "r²SCAN single point (8 atoms, 576 k-points): 34 s on 4 vCPUs (AMD EPYC).", "Together these used 11 vCPU-minutes."]}}